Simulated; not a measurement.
{"formula": "Cd3ZnSe4", "space_group": "P-43m", "property": "Seebeck coefficient against doping and temperature", "of": {"carriers": "electrons"}, "method": {"name": "Boltzmann equation at a constant relaxation time, on HSE06's bands with spin–orbit coupling, as our own script fitted them to its levels and r²SCAN's", "program": "The DFT code and BoltzTraP2 26.3.1"}, "notes": ["BoltzTraP2 interpolated the bands from 67 k-points that symmetry leaves distinct, and misses further points near the edges by about 1 meV.", "Each mass is that of one parabolic band with as many electrons and the same conductivity or Seebeck coefficient.", "While one sign of carrier conducts, the coefficient depends on how the relaxation time changes with energy, and not on its length. The second set of values has scattering in proportion to the density of states, which in doped crystals missed measurements by more, nearly always falling short, and sometimes had the wrong sign.", "The highest power factor is sought among the dopings of 10¹⁷ to 10²¹ per cm³ that give the coefficient the carriers' own sign, and leave the Fermi level within 0.5 eV of the gap.", "Doping only moves the Fermi level in the static crystal's bands, which is crude at 10²¹ per cm³. Phonon drag and polarons are left out, and whether the crystal can be so doped or so heated isn't calculated.", "The remaining notes are on the crystal's structure and ground state.", "The gap in r²SCAN+rVV10 is typically 20 to 30% too narrow, by our tests."], "caution": "Some of these results are doubtful; see the notes after them.", "structure": {"cell": {"a": 5.984}, "sites": [["Cd", "3c", 0, 0.5, 0.5], ["Zn", "1a", 0, 0, 0], ["Se", "4e", 0.2376, 0.2376, 0.2376]], "relaxed_in": "r²SCAN+rVV10", "starting_structure": "a calculated one from the Materials Project"}, "values": {"net_doping_per_cm3": [1e+18, 1e+19, 1e+20, 1e+21], "seebeck_coefficient_microvolt_per_K": {"300 K": [-224, -77, null, null], "600 K": [-314, -138, null, null], "900 K": [-369, -185, -62, null]}, "seebeck_coefficient_with_scattering_by_density_of_states_microvolt_per_K": {"300 K": [-176, -45, null, null], "600 K": [-259, -91, null, null], "900 K": [-310, -129, -19, null]}, "conductivity_over_relaxation_time_1e18_per_ohm_m_s": {"300 K": [0.22, 2.0, null, null], "600 K": [0.21, 2.0, null, null], "900 K": [0.19, 1.8, 14, null]}, "undoped_seebeck_coefficient_microvolt_per_K": {"900 K": -633}, "undoped_seebeck_coefficient_with_scattering_by_density_of_states_microvolt_per_K": {"900 K": -862}, "undoped_conductivity_over_relaxation_time_1e18_per_ohm_m_s": {"900 K": 0.00032}, "undoped_carriers_of_each_sign_per_cm3": {"900 K": 1400000000000000.0}, "fermi_level_above_the_conduction_band_bottom_eV": {"300 K": [0.01, 0.13, null, null], "600 K": [-0.05, 0.11, null, null], "900 K": [-0.14, 0.08, 0.49, null]}, "conductivity_mass_in_electron_masses": {"300 K": [0.13, 0.14, null, null], "600 K": [0.13, 0.14, null, null], "900 K": [0.14, 0.15, 0.2, null]}, "seebeck_mass_in_electron_masses": {"300 K": [0.12, 0.12, null, null], "600 K": [0.12, 0.13, null, null], "900 K": [0.13, 0.13, 0.15, null]}, "highest_power_factor_over_relaxation_time_1e10_W_per_m_K2_s": {"300 K": 1.4, "600 K": 3.7, "900 K": 6.7}, "doping_at_that_power_factor_per_cm3": {"300 K": 4e+18, "600 K": 1e+19, "900 K": 2e+19}, "seebeck_coefficient_at_that_power_factor_microvolt_per_K": {"300 K": -133, "600 K": -133, "900 K": -136}, "gap_of_these_bands_eV": 1.56}, "ground_state": {"method": "r²SCAN+rVV10", "program": "dft", "energy_above_hull_meV_per_atom": 9, "magnetic_order": "none"}, "notes_on_the_results": {"notes": ["The bands are r²SCAN's, corrected by a fit to HSE06's own levels at 34 k-points. Near the edges the fit misses a point that is left out of it by about 1 meV, on average.", "The bands have a gap of 1.56 eV, against a gap of 1.11 eV in r²SCAN with spin–orbit coupling.", "Within 0.3 eV of their bottom, the conduction bands have minima at Γ (one valley).", "The undoped values hang on the gap, and the coefficient above all on the assumption that electrons and holes have the same relaxation time. At 900 K they hold only for a perfect crystal, since a real one's defects can outnumber so few carriers. At 900 K the coefficient can be tens of μV/K off, since the sums count no state over 18 kT from the Fermi level. At 300 and 600 K the gap is too wide for the sums to give them.", "A null Seebeck coefficient at one doping is where the Fermi level would lie over 0.5 eV beyond the gap, which wasn't calculated."], "on_the_method": {"known_error": "In our only tests with gaps over 1 eV in r²SCAN, on three oxides and TiCoSb, whose gaps reach 2.2 eV, it fell short of all 14 measured coefficients, typically by a third."}}, "run_times": {"this_property": ["r²SCAN single point, 2 runs (8 atoms): 8 s (54 k-points) and 8 s (256 k-points) on 4 vCPUs (AMD EPYC).", "r²SCAN single point with band energies, 2 runs (8 atoms, 54 k-points): 7 s (bands at 2 k-points) and 9 s (bands at 19 k-points) on 4 vCPUs (AMD EPYC).", "r²SCAN+SOC single point with band energies, 3 runs (8 atoms, 54 k-points): from 15 s (bands at 19 k-points) to 25 s (bands at 50 k-points) on 16 vCPUs (AMD EPYC), summing to 57 s.", "r²SCAN+SOC single point with band energies, 2 runs (8 atoms, 54 k-points): 21 s (bands at 4 k-points) and 24 s (bands at 8 k-points) on 4 vCPUs (AMD EPYC).", "Gaussian-process model of a hybrid's correction to the bands, 3 runs: 1 to 2 s each on 4 vCPUs, summing to 4 s.", "HSE06+SOC single point with band energies, 3 runs (8 atoms, 3×3×3 k-mesh, light settings): from 2.1 min (bands at 9 k-points) to 3.6 min (bands at 12 k-points) on 16 vCPUs (AMD EPYC), summing to 8.4 min.", "BoltzTraP2, band interpolation and Boltzmann transport (8 atoms, 16 bands, 67 irreducible k-points): 12 s on 4 vCPUs (Intel Xeon).", "BoltzTraP2, band interpolation and search for valleys (8 atoms, 16 bands, 67 irreducible k-points): 8 s on 4 vCPUs (Intel Xeon).", "Together these used 2.6 vCPU-hours."]}}